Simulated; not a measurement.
{"formula": "C6H6N2O4S", "space_group": "P2_1", "property": "band gap", "method": {"name": "HSE06, without phonons or spin–orbit coupling, but for the values that name the coupling", "program": "dft", "known_error": "In our tests on crystals of molecules or rare-gas atoms, HSE06's gap was 2 to 4.6 eV narrower than our G₀W₀'s and 3.8 narrower than one measured band gap, though 0.3 above one edge of absorption."}, "notes": ["Coordinates of k are in the reciprocal axes of the conventional cell."], "values": {"band_gap_eV": 4.17, "gap_type": "direct", "valence_top_at": "zone-boundary point k = (0, 0, 0.5)", "conduction_bottom_at": "zone-boundary point k = (0, 0, 0.5)", "least_direct_gap_eV": 4.17, "band_gap_with_spin_orbit_eV": 4.17}, "structure": {"cell": {"a": 6.777, "b": 7.993, "c": 7.457, "beta": 108.54}, "sites": [["C", "2a", 0.0283, 0, 0.2886], ["C", "2a", 0.084, 0.3004, 0.31], ["C", "2a", 0.1027, 0.8185, 0.8348], ["C", "2a", 0.1473, 0.1391, 0.37], ["C", "2a", 0.1587, 0.5233, 0.8564], ["C", "2a", 0.2259, 0.6835, 0.9198], ["H", "2a", 0.0806, 0.875, 0.3372], ["H", "2a", 0.1747, 0.4094, 0.3725], ["H", "2a", 0.2526, 0.4155, 0.9186], ["H", "2a", 0.3706, 0.7043, 0.0323], ["H", "2a", 0.4122, 0.7193, 0.6122], ["H", "2a", 0.4456, 0.5061, 0.6421], ["O", "2a", 0.0649, 0.1056, 0.8135], ["O", "2a", 0.3331, 0.0055, 0.0295], ["O", "2a", 0.3913, 0.9527, 0.6346], ["O", "2a", 0.4296, 0.2608, 0.6638], ["N", "2a", 0.172, -0.0113, 0.8971], ["N", "2a", 0.4312, 0.6069, 0.5551], ["S", "2a", 0.3917, 0.1134, 0.547]], "relaxed_in": "r²SCAN+rVV10", "starting_structure": "one from the Crystallography Open Database, whose cell is measured, but whose atoms' places may be assumed or poorly refined"}, "ground_state": {"method": "r²SCAN+rVV10", "program": "dft", "energy_above_hull_meV_per_atom": 393, "band_gap_eV": 3.22, "magnetic_order": "none"}, "notes_on_the_results": {"notes": ["Spin–orbit coupling doesn't change the gap in r²SCAN on this structure, and so is taken not to change HSE06's.", "The remaining notes are on the crystal's structure and ground state.", "Its volume ends 7% smaller than in the measured structure from which it began. The calculation leaves out thermal and zero-point expansion."]}, "run_times": {"this_property": ["HSE06 single point with band energies (38 atoms, 20 k-points, bands at 6 k-points): 25 s on 16 vCPUs (AMD EPYC).", "r²SCAN single point (38 atoms, 24 k-points): 15 s on 4 vCPUs (AMD EPYC).", "r²SCAN single point (38 atoms, 120 k-points): 19 s on 16 vCPUs (AMD EPYC).", "r²SCAN single point with band energies, 3 runs (38 atoms, 24 k-points): from 9 s (bands at 16 k-points) to 22 s (bands at 73 k-points) on 16 vCPUs (AMD EPYC), summing to 41 s.", "r²SCAN+SOC single point with band energies (38 atoms, 24 k-points, with a search for the band edges over many further k-points): 95 s on 16 vCPUs (AMD EPYC).", "Together these used 49 vCPU-minutes.", "Of these, the runs added for a study of the band edges with spin–orbit coupling (methods run: r²SCAN, r²SCAN+SOC) used 42 vCPU-minutes.", "A calculation may also rest on runs that weren't added for it."]}}